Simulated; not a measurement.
{"formula": "KGaPH", "space_group": "P3m1", "property": "band gap under pressure", "method": {"name": "r²SCAN, from cells of slightly less and more volume with the shape and atoms relaxed, at 0 K", "program": "dft", "known_error": "In our tests of r²SCAN on nine mostly stiff crystals without moments, the gap's dE/d ln V was on average 1.0 eV from the measured one and its dE/dP 7 meV per GPa, though a soft crystal's error per GPa can be many times that."}, "notes": ["The remaining notes are on the crystal's structure and ground state.", "The gap in r²SCAN is typically 20 to 30% too narrow, by our tests."], "caution": "Some of these results are doubtful; see the notes after them.", "values": {"gap_slope_with_pressure_meV_per_GPa": null, "gap_slope_with_log_volume_eV": null, "least_direct_gap_slope_with_log_volume_eV": null, "hydrostatic_bulk_modulus_GPa": 36.3}, "structure": {"cell": {"a": 3.924, "c": 5.964}, "sites": [["K", "1a", 0, 0, 0], ["Ga", "1b", "1/3", "2/3", 0.4728], ["P", "1c", "2/3", "1/3", 0.6003], ["H", "1b", "1/3", "2/3", 0.1992]], "relaxed_in": "r²SCAN", "starting_structure": "a calculated one, made by putting other elements into a structure from the Materials Project or the Crystallography Open Database and relaxing it with the learned potential PET-OMat"}, "ground_state": {"method": "r²SCAN", "program": "dft", "energy_above_hull_meV_per_atom": 0, "band_gap_eV": 2.33, "magnetic_order": "none"}, "notes_on_the_results": {"notes": ["With 2% less and more volume (steps of 0.02 in ln V), and the shape and atoms relaxed, the pressure changes by +0.75 and −0.70 GPa, which is a bulk modulus of 36.3 GPa. Each 1% of volume changes a by 0.17% and c by 0.66%.", "The r²SCAN gap changes by +73 meV when squeezed and by −87 meV when stretched. Those make no single slope. The squeezed side alone gives a dE/d ln V of −3.67 eV and the stretched side −4.33, and neither counts as a result.", "The least direct gap changes by +73 meV when squeezed and by −87 meV when stretched. Those make no single slope. The squeezed side alone gives a dE/d ln V of −3.67 eV and the stretched side −4.33, and neither counts as a result."]}, "run_times": {"this_property": ["r²SCAN relaxation in a fixed cell, 5 runs (4 atoms, 576 k-points): from 10 s (1 step) to 21 s (5 steps) on 4 vCPUs (Intel Xeon), summing to 77 s.", "r²SCAN single point with band energies, 3 runs (4 atoms, 144 k-points, bands at 38 k-points): 6 s each on 4 vCPUs (Intel Xeon), summing to 18 s.", "Together these used 6.3 vCPU-minutes."]}}